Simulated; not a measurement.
{"formula": "P2Se2O9", "space_group": "Cc", "property": "large polarons", "method": {"name": "r²SCAN, by Fröhlich's model and Feynman's solution of it, from the band masses, the Born charges and the vibrations at Γ", "program": "dft", "known_error": "In our tests on six simple semiconductors and halides, the electrons' coupling lay within 20% of the value that follows from measurements in five (listed by Devreese, arXiv:cond-mat/0004497) and was half of it in CuCl (whose measured phonon we took from memory), and holes, edges of d or f bands and compounds of Pb, Bi or Po weren't tested."}, "notes": ["Spin–orbit coupling is left out. Where an edge is made of the levels of Se, other than s levels, it can change that carrier's mass severalfold, and the other values change with the mass.", "Masses are in electron masses, at the polar phonons' energy from each band edge, and α is the Fröhlich coupling. The model leaves out short-range forces, which can trap a carrier whatever its α.", "Here k is in the reciprocal vectors of the cell that is given.", "The remaining notes are on the crystal's structure and ground state.", "The gap in r²SCAN is typically 20 to 30% too narrow, by our tests."], "caution": "Some of these results are doubtful; see the notes after them.", "values": {"electron_frohlich_coupling": null, "electron_polaron_binding_meV": null, "electron_polaron_mass_m_e": null, "hole_frohlich_coupling": 4.41, "hole_polaron_binding_meV": 312, "hole_polaron_mass_m_e": 5.5, "mean_longitudinal_polar_phonon_meV": 66}, "structure": {"cell": {"a": 5.175, "b": 13.237, "c": 9.312, "beta": 103.19}, "sites": [["P", "4a", 0, 0.0973, 0], ["P", "4a", 0.066, 0.1876, 0.5842], ["Se", "4a", 0.0278, 0.4627, 0.0449], ["Se", "4a", 0.2495, 0.1985, 0.2936], ["O", "4a", 0.01, 0.204, 0.9454], ["O", "4a", 0.0151, 0.1863, 0.4085], ["O", "4a", 0.0384, 0.2922, 0.6418], ["O", "4a", 0.0669, 0.0952, 0.1736], ["O", "4a", 0.1979, 0.027, 0.947], ["O", "4a", 0.2181, 0.4466, 0.4419], ["O", "4a", 0.3513, 0.1473, 0.6399], ["O", "4a", 0.3644, 0.3861, 0.1244], ["O", "4a", 0.4888, 0.1071, 0.3776]], "relaxed_in": "r²SCAN", "starting_structure": "a guess, made by putting other elements into another crystal's structure, and relaxing or resizing it with learned potentials"}, "ground_state": {"method": "r²SCAN", "program": "dft", "energy_above_hull_meV_per_atom": 36, "magnetic_order": "none"}, "notes_on_the_results": {"notes": ["ε∞ is 3.97 and ε₀ is 31.2, and 1/ε∞ − 1/ε₀, as a mean over directions, is 0.216. The longitudinal polar modes that screen most lie between 36 and 144 meV. One mean stands for them only roughly.", "Electrons, at Γ: the conductivity mass is 6.3, and α uses ⟨√m⟩² = 10. Summed over the polar modes, α is 10.52, and with a mean phonon of 66 meV the length √(ħ/2mω) is 2.4 Å. The polaron is bound by 961 meV, and its mass is 11000. With the band's anisotropy, the coupling is taken to add to the polaron's mass as α = 17.92 would in a round band. By direction and band, the masses run from about 1.9 to 50 or more, so one mass stands for them only roughly. The polaron's binding and mass are unsure, since so strongly coupled a carrier may well trap itself and hop, which a large polaron's model doesn't describe. None of these numbers for the electrons counts as a value, since in r²SCAN another valley at a point near k = (0.05, 0.99, 0.33), or a flat stretch of the band, lies within 0.05 eV of their edge, and the model leaves that out.", "Holes, at the zone-boundary point k = (0, 1, 0): the conductivity mass is 1.8, and α uses ⟨√m⟩² = 1.8. Summed over the polar modes, α is 4.41, and with a mean phonon of 66 meV the length √(ħ/2mω) is 5.6 Å. The polaron is bound by 312 meV, and its mass is 5.5. So heavy a carrier, with so short a length, may really be a small polaron, which this model doesn't describe."]}, "run_times": {"this_property": ["r²SCAN DFPT Γ-point phonons, permittivity and Born charges with their ground state (26 atoms, 45 k-points, further k-points of its own for the field's response): 67 s on 16 vCPUs (AMD EPYC).", "r²SCAN single point with band energies, 4 runs (26 atoms, 45 k-points): from 8 s (bands at 15 k-points) to 36 s (bands at 105 k-points) on 16 vCPUs, summing to 76 s.", "Together these used 38 vCPU-minutes."]}}